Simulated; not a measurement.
{"formula": "LiZnAsO4·H2O", "space_group": "Pna2_1", "property": "electric field gradients and quadrupole couplings", "method": {"name": "r²SCAN", "program": "dft", "known_error": "In our tests on 74 crystals, 83 quadrupole couplings of various elements lay typically 10% from the measured ones, and within 25% four times in five, though small ones can be far off."}, "notes": ["The gradients are for atoms at rest. Vzz is the tensor's principal value of largest size. A coupling is the size of eQVzz/h, for the isotope's tabulated quadrupole moment Q (Stone, IAEA, INDC(NDS)-0833, 2021). A site's number counts its element's sites in the structure's order.", "Our tests had no ²H. Where water or a CH₃, NH₃ or NH₄ group turns, a measured coupling is an average, and can be far smaller.", "The remaining notes are on the crystal's structure and ground state.", "The gap in r²SCAN is typically 20 to 30% too narrow, by our tests."], "caution": "Some of these results are doubtful; see the notes after them.", "structure": {"cell": {"a": 11.032, "b": 8.221, "c": 5.098}, "sites": [["Li", "4a", 0.1827, 0.1737, 0], ["Zn", "4a", 0.1222, 0.3685, 0.499], ["H", "4a", 0.0167, 0.9609, 0.3431], ["H", "4a", 0.035, 0.8312, 0.5677], ["As", "4a", 0.1674, 0.5828, 0.9945], ["O", "4a", 0.0182, 0.0838, 1.0028], ["O", "4a", 0.0418, 0.6842, 0.9034], ["O", "4a", 0.1639, 0.3923, 0.867], ["O", "4a", 0.183, 0.5665, 0.3239], ["O", "4a", 0.2115, 0.1803, 0.3694]], "relaxed_in": "r²SCAN", "starting_structure": "a measured one from the Crystallography Open Database"}, "values": {"sites": {"Li": {"Vzz_1e21_V_per_m2": -0.059, "asymmetry": 0.22, "isotope": "7Li", "quadrupole_coupling_size_MHz": 0.057, "highest_NQR_line_MHz": 0.029}, "Zn": {"Vzz_1e21_V_per_m2": -2.46, "asymmetry": 0.21, "isotope": "67Zn", "quadrupole_coupling_size_MHz": 7.25, "highest_NQR_line_MHz": 2.16}, "H1": {"Vzz_1e21_V_per_m2": 3.8, "asymmetry": 0.12, "isotope": "2H", "quadrupole_coupling_size_MHz": 0.263, "highest_NQR_line_MHz": 0.205}, "H2": {"Vzz_1e21_V_per_m2": 3.97, "asymmetry": 0.1, "isotope": "2H", "quadrupole_coupling_size_MHz": 0.275, "highest_NQR_line_MHz": 0.213}, "As": {"Vzz_1e21_V_per_m2": -2.15, "asymmetry": 0.55, "Vzz_axis": "at 15° to its shortest bond (to O)", "isotope": "75As", "quadrupole_coupling_size_MHz": 16.2, "highest_NQR_line_MHz": 8.49}, "O1": {"Vzz_1e21_V_per_m2": -14.2, "asymmetry": 0.84, "isotope": "17O", "quadrupole_coupling_size_MHz": 8.79, "highest_NQR_line_MHz": 2.39}, "O2": {"Vzz_1e21_V_per_m2": 12.8, "asymmetry": 0.4, "isotope": "17O", "quadrupole_coupling_size_MHz": 7.92, "highest_NQR_line_MHz": 2.31}, "O3": {"Vzz_1e21_V_per_m2": 12.1, "asymmetry": 0.48, "isotope": "17O", "quadrupole_coupling_size_MHz": 7.52, "highest_NQR_line_MHz": 2.16}, "O4": {"Vzz_1e21_V_per_m2": 12.6, "asymmetry": 0.41, "isotope": "17O", "quadrupole_coupling_size_MHz": 7.8, "highest_NQR_line_MHz": 2.27}, "O5": {"Vzz_1e21_V_per_m2": 13.1, "asymmetry": 0.36, "isotope": "17O", "quadrupole_coupling_size_MHz": 8.13, "highest_NQR_line_MHz": 2.38}}}, "ground_state": {"method": "r²SCAN", "program": "dft", "energy_above_hull_meV_per_atom": 15, "magnetic_order": "none"}, "notes_on_the_results": {"notes": ["By Löwdin's projections, As's p orbital along the axis of Vzz holds 0.67 electrons, and the two across it 0.67 each on average. These counts move charge from anions to cations, so they compare only between sites with like neighbours, and to about 0.03 electron. In our tests an imbalance of under 0.2 electron followed the gradient poorly.", "Where the asymmetry is near 1, Vzz's sign and axis say little."]}, "run_times": {"this_property": ["r²SCAN single point with electric field gradients (40 atoms, 96 k-points): 20 s on 16 vCPUs (AMD EPYC).", "r²SCAN single point (40 atoms, 96 k-points): 36 s on 16 vCPUs (AMD EPYC).", "Together these used 15 vCPU-minutes."]}}